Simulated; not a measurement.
{"material": "amorphous Si₀.₉Dy₀.₁O₁.₁₉N₀.₅₁ on 4H-SiC", "family": "amorphous insulators on GaN and silicon carbide", "design": {"channel": "4H-SiC", "host": "Si", "guest": "Dy", "share": 0.1, "nitrogen": 0.3}, "what": "one periodic stack of amorphous Si₀.₉Dy₀.₁O₁.₁₉N₀.₅₁ and 4H-SiC(0001), with two interfaces", "formula": "Dy4C120H24N24O56Si157", "method": "Quenched from the melt with the learned potential PET-MAD, and partly relaxed in r²SCAN (our DFT code) with the channel's inner planes held. The barriers use this stack's line-up, HSE06 edges for the channel, and dielectric-dependent PBE0 edges for the vibrating glass. The channel is two mirrored halves, whose backs are capped with hydrogen and face each other across a gap.", "check_against_measurements": {"summary": "Barriers for holes were compared with 18 photoemission values from three groups, mostly of simple oxides on GaN. A change of insulator within one group's values was 0.63 eV off, against 1.03 eV for predicting no change, but among the metal oxides alone it was hardly better than predicting no change. Barriers for electrons failed the same check (1.6 eV off, no better than no change), and oxynitrides, the interface's own dipole and the other properties are unchecked.", "properties": {"barrier for holes": {"bar": "missed, with an error in a change of 0.63 eV, where 0.5 was allowed and predicting no change gives 1.03", "least_change_taken_as_resolved": "0.65 eV"}}, "failed": {"barrier for electrons": "an error in a change of 1.63 eV, against a bar of 0.50 and 1.60 for predicting no change"}}, "known_limit": "Against 12 measured cases on GaN and SiC, ten of this method's conduction edges were within about 0.8 eV, as often high as low. MgO's was about 3 eV too low, and that of an oxide of Al and Ti 1.5 eV too high. So a change in the barrier for electrons between insulators was no better than predicting none. Where our DFT code holds a lanthanide's 4f shell in the core, it uses pslibrary's PAW files with an added f projector. That projector was set by agreement with VASP, so a repeat in VASP isn't wholly independent.", "caveats": ["The learned potential treated Dy as Y. DFT has Dy with its 4f shell in the core, so the edges leave out any 4f levels.", "By our own rule, a cell is partly crystallised if its cations' strongest Bragg peak is over half a perfect crystal's. Glassy ones have 0.15 to 0.4 of it, and some lie between.", "The hybrid's gaps of these glasses can miss those of real films by about 2 eV either way. Silica's is 9.9 eV against a measured 8.9 (Afanas'ev and Stesmans, 2000), and MgO's barriers on GaN are 2.3 eV for holes and 0.1 for electrons, against a measured 1.2 and 2.8 (Supardan and colleagues, 2019)."], "against_photoemission": "This very pair wasn't compared. In the check's SiO₂ on 4H-SiC, the insulator's conduction edge over the channel's valence edge is 0.13 eV above one group's measured value, and the barrier for holes is 0.88 eV above one group's measured value. Nitrogen moves the valence edge, and this design may miss by another amount.", "quench_ps": 13.8, "partly_crystallised": false, "strongest_bragg_peak_of_the_cations": 0.221, "barriers_ev": {"electrons": 1.65, "holes": 2.07}, "r2scan_gap_at_one_k_point_ev": 1.806, "largest_force_left_ev_angstrom": 0.076, "structure_from_learned_potential": {"lattice_angstrom": [[9.228, 5.328, 0.0], [-9.228, 5.328, 0.0], [0.0, 0.0, 45.44]], "sites_fractional": [["Si", 0.0065, 0.5016, 0.604], ["Si", 0.1655, 0.8338, 0.6025], ["Si", 0.9959, 0.9996, 0.6028], ["Si", 0.1607, 0.3319, 0.6004], ["Si", 0.332, 0.6658, 0.5987], ["Si", 0.3272, 0.1678, 0.6008], ["Si", 0.4983, 0.4964, 0.6036], ["Si", 0.6532, 0.8326, 0.6095], ["Si", 0.491, 0.0011, 0.6018], ["Si", 0.6638, 0.329, 0.6048], ["Si", 0.8252, 0.6606, 0.6054], ["Si", 0.8294, 0.1734, 0.6057], ["C", 0.1647, 0.6676, 0.588], ["C", 0.3271, 0.0009, 0.5877], ["C", 0.16, 0.1649, 0.5871], ["C", 0.3324, 0.4965, 0.588], ["C", 0.4989, 0.8366, 0.5893], ["C", 0.4999, 0.3321, 0.5892], ["C", 0.6625, 0.67, 0.5916], ["C", 0.8247, 0.9994, 0.5935], ["C", 0.6629, 0.1656, 0.5899], ["C", 0.8334, 0.4982, 0.5911], ["C", 0.9935, 0.8292, 0.5911], ["C", 0.9943, 0.3327, 0.5887], ["Si", 0.1656, 0.6666, 0.5471], ["Si", 0.3323, 0.0001, 0.5469], ["Si", 0.1654, 0.1663, 0.5467], ["Si", 0.3338, 0.4989, 0.547], ["Si", 0.5013, 0.8344, 0.5477], ["Si", 0.5006, 0.3334, 0.5477], ["Si", 0.666, 0.6683, 0.549], ["Si", 0.8306, 0.9994, 0.5492], ["Si", 0.6665, 0.1671, 0.548], ["Si", 0.8334, 0.4996, 0.5486], ["Si", 0.9984, 0.8321, 0.5483], ["Si", 0.9981, 0.3328, 0.5475], ["C", 0.1667, 0.5, 0.5339], ["C", 0.3333, 0.8333, 0.5339], ["C", 0.1667, 1.0, 0.5339], ["C", 0.3333, 0.3333, 0.5339], ["C", 0.5, 0.6667, 0.5339], ["C", 0.5, 0.1667, 0.5339], ["C", 0.6667, 0.5, 0.5339], ["C", 0.8333, 0.8333, 0.5339], ["C", 0.6667, 1.0, 0.5339], ["C", 0.8333, 0.3333, 0.5339], ["C", 0.0, 0.6667, 0.5339], ["C", 0.0, 0.1667, 0.5339], ["Si", 0.1667, 0.5, 0.4923], ["Si", 0.3333, 0.8333, 0.4923], ["Si", 0.1667, 1.0, 0.4923], ["Si", 0.3333, 0.3333, 0.4923], ["Si", 0.5, 0.6667, 0.4923], ["Si", 0.5, 0.1667, 0.4923], ["Si", 0.6667, 0.5, 0.4923], ["Si", 0.8333, 0.8333, 0.4923], ["Si", 0.6667, 1.0, 0.4923], ["Si", 0.8333, 0.3333, 0.4923], ["Si", 0.0, 0.6667, 0.4923], ["Si", 0.0, 0.1667, 0.4923], ["C", 0.1667, 0.6667, 0.4784], ["C", 0.3333, 0.0, 0.4784], ["C", 0.1667, 0.1667, 0.4784], ["C", 0.3333, 0.5, 0.4784], ["C", 0.5, 0.8333, 0.4784], ["C", 0.5, 0.3333, 0.4784], ["C", 0.6667, 0.6667, 0.4784], ["C", 0.8333, 0.0, 0.4784], ["C", 0.6667, 0.1667, 0.4784], ["C", 0.8333, 0.5, 0.4784], ["C", 0.0, 0.8333, 0.4784], ["C", 0.0, 0.3333, 0.4784], ["Si", 0.1667, 0.6667, 0.4368], ["Si", 0.3333, 0.0, 0.4368], ["Si", 0.1667, 0.1667, 0.4368], ["Si", 0.3333, 0.5, 0.4368], ["Si", 0.5, 0.8333, 0.4368], ["Si", 0.5, 0.3333, 0.4368], ["Si", 0.6667, 0.6667, 0.4368], ["Si", 0.8333, 0.0, 0.4368], ["Si", 0.6667, 0.1667, 0.4368], ["Si", 0.8333, 0.5, 0.4368], ["Si", 0.0, 0.8333, 0.4368], ["Si", 0.0, 0.3333, 0.4368], ["C", 1.0, 0.5, 0.4231], ["C", 0.1667, 0.8333, 0.4231], ["C", 0.0, 0.0, 0.4231], ["C", 0.1667, 0.3333, 0.4231], ["C", 0.3333, 0.6667, 0.4231], ["C", 0.3333, 0.1667, 0.4231], ["C", 0.5, 0.5, 0.4231], ["C", 0.6667, 0.8333, 0.4231], ["C", 0.5, 1.0, 0.4231], ["C", 0.6667, 0.3333, 0.4231], ["C", 0.8333, 0.6667, 0.4231], ["C", 0.8333, 0.1667, 0.4231], ["Si", 1.0, 0.5, 0.3814], ["Si", 0.1667, 0.8333, 0.3814], ["Si", 0.0, 0.0, 0.3814], ["Si", 0.1667, 0.3333, 0.3814], ["Si", 0.3333, 0.6667, 0.3814], ["Si", 0.3333, 0.1667, 0.3814], ["Si", 0.5, 0.5, 0.3814], ["Si", 0.6667, 0.8333, 0.3814], ["Si", 0.5, 1.0, 0.3814], ["Si", 0.6667, 0.3333, 0.3814], ["Si", 0.8333, 0.6667, 0.3814], ["Si", 0.8333, 0.1667, 0.3814], ["C", 0.1667, 0.6667, 0.3676], ["C", 0.3333, 0.0, 0.3676], ["C", 0.1667, 0.1667, 0.3676], ["C", 0.3333, 0.5, 0.3676], ["C", 0.5, 0.8333, 0.3676], ["C", 0.5, 0.3333, 0.3676], ["C", 0.6667, 0.6667, 0.3676], ["C", 0.8333, 0.0, 0.3676], ["C", 0.6667, 0.1667, 0.3676], ["C", 0.8333, 0.5, 0.3676], ["C", 0.0, 0.8333, 0.3676], ["C", 0.0, 0.3333, 0.3676], ["H", 0.1667, 0.6667, 0.344], ["H", 0.3333, 0.0, 0.344], ["H", 0.1667, 0.1667, 0.344], ["H", 0.3333, 0.5, 0.344], ["H", 0.5, 0.8333, 0.344], ["H", 0.5, 0.3333, 0.344], ["H", 0.6667, 0.6667, 0.344], ["H", 0.8333, 0.0, 0.344], ["H", 0.6667, 0.1667, 0.344], ["H", 0.8333, 0.5, 0.344], ["H", 0.0, 0.8333, 0.344], ["H", 0.0, 0.3333, 0.344], ["Si", 0.0066, 0.5087, 0.9971], ["Si", 0.1686, 0.8409, 0.9993], ["Si", 0.9995, 0.0042, 0.0037], ["Si", 0.169, 0.3408, 0.9999], ["Si", 0.3365, 0.6708, 0.0015], ["Si", 0.3376, 0.173, 0.0022], ["Si", 0.5024, 0.498, 0.9984], ["Si", 0.6655, 0.836, 0.9995], ["Si", 0.5012, 0.0031, 0.0012], ["Si", 0.677, 0.3414, 0.0016], ["Si", 0.8377, 0.6713, 0.9993], ["Si", 0.8341, 0.1675, 0.9974], ["C", 0.1709, 0.675, 0.0131], ["C", 0.3351, 0.0038, 0.014], ["C", 0.1691, 0.173, 0.0147], ["C", 0.3375, 0.5027, 0.0143], ["C", 0.502, 0.8369, 0.0146], ["C", 0.5055, 0.3368, 0.0139], ["C", 0.6676, 0.6685, 0.012], ["C", 0.832, 0.0014, 0.0141], ["C", 0.6698, 0.1695, 0.0136], ["C", 0.8411, 0.5083, 0.0142], ["C", 0.0023, 0.837, 0.0143], ["C", 0.9998, 0.3358, 0.012], ["Si", 0.167, 0.6681, 0.055], ["Si", 0.3335, 1.0, 0.0557], ["Si", 0.1671, 0.1684, 0.056], ["Si", 0.3341, 0.5002, 0.0555], ["Si", 0.5004, 0.8337, 0.0558], ["Si", 0.501, 0.3344, 0.0556], ["Si", 0.6665, 0.6668, 0.0547], ["Si", 0.8326, 0.0004, 0.0556], ["Si", 0.6678, 0.1673, 0.0553], ["Si", 0.8354, 0.5018, 0.0553], ["Si", 0.0002, 0.833, 0.0557], ["Si", 0.9994, 0.3337, 0.0544], ["C", 0.1667, 0.5, 0.0691], ["C", 0.3333, 0.8333, 0.0691], ["C", 0.1667, 1.0, 0.0691], ["C", 0.3333, 0.3333, 0.0691], ["C", 0.5, 0.6667, 0.0691], ["C", 0.5, 0.1667, 0.0691], ["C", 0.6667, 0.5, 0.0691], ["C", 0.8333, 0.8333, 0.0691], ["C", 0.6667, 1.0, 0.0691], ["C", 0.8333, 0.3333, 0.0691], ["C", 0.0, 0.6667, 0.0691], ["C", 0.0, 0.1667, 0.0691], ["Si", 0.1667, 0.5, 0.1108], ["Si", 0.3333, 0.8333, 0.1108], ["Si", 0.1667, 1.0, 0.1108], ["Si", 0.3333, 0.3333, 0.1108], ["Si", 0.5, 0.6667, 0.1108], ["Si", 0.5, 0.1667, 0.1108], ["Si", 0.6667, 0.5, 0.1108], ["Si", 0.8333, 0.8333, 0.1108], ["Si", 0.6667, 1.0, 0.1108], ["Si", 0.8333, 0.3333, 0.1108], ["Si", 0.0, 0.6667, 0.1108], ["Si", 0.0, 0.1667, 0.1108], ["C", 0.1667, 0.6667, 0.1247], ["C", 0.3333, 0.0, 0.1247], ["C", 0.1667, 0.1667, 0.1247], ["C", 0.3333, 0.5, 0.1247], ["C", 0.5, 0.8333, 0.1247], ["C", 0.5, 0.3333, 0.1247], ["C", 0.6667, 0.6667, 0.1247], ["C", 0.8333, 0.0, 0.1247], ["C", 0.6667, 0.1667, 0.1247], ["C", 0.8333, 0.5, 0.1247], ["C", 0.0, 0.8333, 0.1247], ["C", 0.0, 0.3333, 0.1247], ["Si", 0.1667, 0.6667, 0.1662], ["Si", 0.3333, 0.0, 0.1662], ["Si", 0.1667, 0.1667, 0.1662], ["Si", 0.3333, 0.5, 0.1662], ["Si", 0.5, 0.8333, 0.1662], ["Si", 0.5, 0.3333, 0.1662], ["Si", 0.6667, 0.6667, 0.1662], ["Si", 0.8333, 0.0, 0.1662], ["Si", 0.6667, 0.1667, 0.1662], ["Si", 0.8333, 0.5, 0.1662], ["Si", 0.0, 0.8333, 0.1662], ["Si", 0.0, 0.3333, 0.1662], ["C", 1.0, 0.5, 0.18], ["C", 0.1667, 0.8333, 0.18], ["C", 0.0, 0.0, 0.18], ["C", 0.1667, 0.3333, 0.18], ["C", 0.3333, 0.6667, 0.18], ["C", 0.3333, 0.1667, 0.18], ["C", 0.5, 0.5, 0.18], ["C", 0.6667, 0.8333, 0.18], ["C", 0.5, 1.0, 0.18], ["C", 0.6667, 0.3333, 0.18], ["C", 0.8333, 0.6667, 0.18], ["C", 0.8333, 0.1667, 0.18], ["Si", 1.0, 0.5, 0.2216], ["Si", 0.1667, 0.8333, 0.2216], ["Si", 0.0, 0.0, 0.2216], ["Si", 0.1667, 0.3333, 0.2216], ["Si", 0.3333, 0.6667, 0.2216], ["Si", 0.3333, 0.1667, 0.2216], ["Si", 0.5, 0.5, 0.2216], ["Si", 0.6667, 0.8333, 0.2216], ["Si", 0.5, 1.0, 0.2216], ["Si", 0.6667, 0.3333, 0.2216], ["Si", 0.8333, 0.6667, 0.2216], ["Si", 0.8333, 0.1667, 0.2216], ["C", 0.1667, 0.6667, 0.2355], ["C", 0.3333, 0.0, 0.2355], ["C", 0.1667, 0.1667, 0.2355], ["C", 0.3333, 0.5, 0.2355], ["C", 0.5, 0.8333, 0.2355], ["C", 0.5, 0.3333, 0.2355], ["C", 0.6667, 0.6667, 0.2355], ["C", 0.8333, 0.0, 0.2355], ["C", 0.6667, 0.1667, 0.2355], ["C", 0.8333, 0.5, 0.2355], ["C", 0.0, 0.8333, 0.2355], ["C", 0.0, 0.3333, 0.2355], ["H", 0.1667, 0.6667, 0.2591], ["H", 0.3333, 0.0, 0.2591], ["H", 0.1667, 0.1667, 0.2591], ["H", 0.3333, 0.5, 0.2591], ["H", 0.5, 0.8333, 0.2591], ["H", 0.5, 0.3333, 0.2591], ["H", 0.6667, 0.6667, 0.2591], ["H", 0.8333, 0.0, 0.2591], ["H", 0.6667, 0.1667, 0.2591], ["H", 0.8333, 0.5, 0.2591], ["H", 0.0, 0.8333, 0.2591], ["H", 0.0, 0.3333, 0.2591], ["Si", 0.0777, 0.2248, 0.86], ["Si", 0.47, 0.2745, 0.7735], ["Si", 0.5699, 0.9828, 0.8817], ["O", 0.3183, 0.1624, 0.9659], ["O", 0.8498, 0.83, 0.9153], ["Si", 0.3272, 0.9216, 0.6592], ["Si", 0.4771, 0.1735, 0.8954], ["O", 0.5053, 0.9926, 0.9647], ["Si", 0.7106, 0.9031, 0.8244], ["N", 0.3956, 0.8356, 0.8833], ["O", 0.4946, 0.6946, 0.7592], ["O", 0.4003, 0.5134, 0.8056], ["O", 0.6395, 0.5685, 0.7746], ["N", 0.4226, 0.3061, 0.8981], ["Si", 0.1143, 0.984, 0.8357], ["O", 0.9834, 0.6732, 0.9148], ["O", 0.3336, 0.6539, 0.6336], ["N", 0.6132, 0.8222, 0.6493], ["O", 0.1791, 0.5492, 0.7989], ["O", 0.8142, 0.9592, 0.7023], ["O", 0.2684, 0.1399, 0.7294], ["Si", 0.501, 0.4619, 0.922], ["O", 0.2046, 0.8128, 0.7836], ["O", 0.5378, 0.3189, 0.8058], ["O", 0.6566, 0.9909, 0.9136], ["O", 0.8197, 0.1983, 0.642], ["O", 0.3044, 0.1745, 0.6363], ["O", 0.0611, 0.4117, 0.6916], ["O", 0.3751, 0.7888, 0.8217], ["Si", 0.2048, 0.2321, 0.7464], ["O", 0.8976, 0.6725, 0.7962], ["Si", 0.9231, 0.9494, 0.7264], ["Si", 0.9196, 0.2059, 0.8217], ["O", 0.2731, 0.642, 0.7288], ["Si", 0.2154, 0.4917, 0.7104], ["O", 0.2648, 0.9769, 0.8311], ["Si", 0.8125, 0.6568, 0.7635], ["Si", 0.4429, 0.7631, 0.7333], ["O", 0.1834, 0.8421, 0.6381], ["Si", 0.2489, 0.4933, 0.8913], ["O", 0.9007, 0.1573, 0.8582], ["Si", 0.647, 0.9971, 0.9504], ["N", 0.3108, 0.5658, 0.8559], ["N", 0.15, 0.321, 0.6379], ["O", 0.3894, 0.0885, 0.7756], ["Dy", 0.9108, 0.0513, 0.9251], ["N", 0.6836, 0.5149, 0.9189], ["Dy", 0.1762, 0.8014, 0.8826], ["N", 0.3196, 0.0226, 0.6858], ["N", 0.1561, 0.3053, 0.8918], ["O", 0.6555, 0.8532, 0.9631], ["Dy", 0.4967, 0.1008, 0.7205], ["O", 0.3592, 0.8081, 0.6759], ["O", 0.0339, 0.9165, 0.708], ["Si", 0.1937, 0.0498, 0.6995], ["Dy", 0.681, 0.3179, 0.8356], ["Si", 0.4227, 0.7553, 0.8538], ["N", 0.5683, 0.3126, 0.7425], ["Si", 0.6722, 0.9195, 0.6825], ["O", 0.3443, 0.6585, 0.9655], ["Si", 0.2506, 0.9771, 0.7937], ["O", 0.8277, 0.2745, 0.8116], ["O", 0.7986, 0.6288, 0.6413], ["N", 0.1079, 0.3078, 0.8264], ["N", 0.0259, 0.5308, 0.9615], ["N", 0.5778, 0.1399, 0.8713], ["Si", 0.2409, 0.1806, 0.8936], ["Si", 0.1688, 0.0295, 0.9538], ["Si", 0.7059, 0.3697, 0.9316], ["O", 0.1682, 0.8812, 0.9627], ["O", 0.0457, 0.5033, 0.6393], ["Si", 0.6552, 0.4845, 0.6558], ["O", 0.2211, 0.3771, 0.7325], ["Si", 0.3378, 0.5143, 0.9522], ["N", 0.8391, 0.575, 0.7361], ["O", 0.1394, 0.0831, 0.9221], ["N", 0.8124, 0.1358, 0.96], ["Si", 0.1462, 0.4539, 0.659], ["O", 0.1878, 0.366, 0.9633], ["N", 0.8594, 0.0296, 0.8073], ["O", 0.4814, 0.9204, 0.7421], ["O", 0.0946, 0.6793, 0.835], ["O", 0.6427, 0.4879, 0.6908], ["N", 0.6637, 0.3301, 0.6437], ["O", 0.8457, 0.6872, 0.9635], ["O", 0.6486, 0.0637, 0.6831], ["Si", 0.7033, 0.4341, 0.7199], ["N", 0.3131, 0.5361, 0.6786], ["Si", 0.1609, 0.1758, 0.6492], ["O", 0.5699, 0.2096, 0.9255], ["Si", 0.8359, 0.6836, 0.9277], ["O", 0.3049, 0.0434, 0.8942], ["N", 0.0206, 0.1057, 0.7501], ["Si", 0.2118, 0.7078, 0.808], ["O", 0.8515, 0.3902, 0.9156], ["O", 0.6381, 0.7519, 0.8094], ["N", 0.8567, 0.8398, 0.7578], ["O", 0.1385, 0.5565, 0.9028], ["O", 0.5171, 0.4862, 0.6395], ["Si", 0.9306, 0.6679, 0.8303], ["Si", 0.5358, 0.6251, 0.7856], ["O", 0.6982, 0.3656, 0.9667], ["Si", 0.9577, 0.9901, 0.7796], ["N", 0.3865, 0.5367, 0.9155], ["Si", 0.4262, 0.7062, 0.6649], ["N", 0.1008, 0.0016, 0.7989], ["O", 0.7296, 0.3076, 0.6988], ["O", 0.9841, 0.8263, 0.8481], ["O", 0.5393, 0.7779, 0.7018], ["N", 0.616, 0.8924, 0.8541], ["O", 0.0193, 0.0235, 0.6384], ["N", 0.1371, 0.1043, 0.8619], ["N", 0.4767, 0.4821, 0.9605], ["O", 0.0159, 0.0136, 0.967], ["Si", 0.2503, 0.4786, 0.8209], ["O", 0.8145, 0.5385, 0.8491], ["Si", 0.7206, 0.2319, 0.6661], ["Si", 0.0051, 0.5303, 0.9267], ["O", 0.3201, 0.2879, 0.7735], ["O", 0.1609, 0.1694, 0.684], ["O", 0.47, 0.0089, 0.6371]]}, "structure_after_r2scan": {"lattice_angstrom": [[9.228, 5.328, 0.0], [-9.228, 5.328, 0.0], [0.0, 0.0, 45.44]], "sites_fractional": [["Si", 0.008, 0.4995, 0.6041], ["Si", 0.1674, 0.8322, 0.6026], ["Si", 0.9973, 0.9979, 0.6029], ["Si", 0.1617, 0.3301, 0.6006], ["Si", 0.3332, 0.6643, 0.5988], ["Si", 0.3285, 0.1661, 0.6008], ["Si", 0.4999, 0.4943, 0.6035], ["Si", 0.6551, 0.8297, 0.6089], ["Si", 0.4925, 0.9991, 0.6016], ["Si", 0.6651, 0.327, 0.6044], ["Si", 0.8267, 0.6583, 0.6054], ["Si", 0.8302, 0.1705, 0.6051], ["C", 0.1656, 0.666, 0.5882], ["C", 0.3286, 0.9996, 0.5878], ["C", 0.1612, 0.1635, 0.5871], ["C", 0.3334, 0.4951, 0.5882], ["C", 0.5, 0.8349, 0.5892], ["C", 0.5006, 0.3303, 0.5891], ["C", 0.6639, 0.6677, 0.5914], ["C", 0.8266, 0.9977, 0.5933], ["C", 0.6637, 0.1634, 0.5896], ["C", 0.8349, 0.4966, 0.5911], ["C", 0.995, 0.8277, 0.5913], ["C", 0.9955, 0.331, 0.5887], ["Si", 0.1656, 0.6664, 0.5472], ["Si", 0.3324, 0.9999, 0.547], ["Si", 0.1656, 0.1661, 0.5468], ["Si", 0.3339, 0.4984, 0.5472], ["Si", 0.5014, 0.8341, 0.5477], ["Si", 0.5006, 0.3329, 0.5477], ["Si", 0.6662, 0.6678, 0.5489], ["Si", 0.831, 0.9991, 0.5492], ["Si", 0.6665, 0.1666, 0.5479], ["Si", 0.834, 0.4993, 0.5487], ["Si", 0.9986, 0.8317, 0.5485], ["Si", 0.9984, 0.3326, 0.5476], ["C", 0.1667, 0.5, 0.5339], ["C", 0.3333, 0.8333, 0.5339], ["C", 0.1667, 1.0, 0.5339], ["C", 0.3333, 0.3333, 0.5339], ["C", 0.5, 0.6667, 0.5339], ["C", 0.5, 0.1667, 0.5339], ["C", 0.6667, 0.5, 0.5339], ["C", 0.8333, 0.8333, 0.5339], ["C", 0.6667, 1.0, 0.5339], ["C", 0.8333, 0.3333, 0.5339], ["C", 0.0, 0.6667, 0.5339], ["C", 0.0, 0.1667, 0.5339], ["Si", 0.1667, 0.5, 0.4923], ["Si", 0.3333, 0.8333, 0.4923], ["Si", 0.1667, 1.0, 0.4923], ["Si", 0.3333, 0.3333, 0.4923], ["Si", 0.5, 0.6667, 0.4923], ["Si", 0.5, 0.1667, 0.4923], ["Si", 0.6667, 0.5, 0.4923], ["Si", 0.8333, 0.8333, 0.4923], ["Si", 0.6667, 1.0, 0.4923], ["Si", 0.8333, 0.3333, 0.4923], ["Si", 0.0, 0.6667, 0.4923], ["Si", 0.0, 0.1667, 0.4923], ["C", 0.1667, 0.6667, 0.4784], ["C", 0.3333, 0.0, 0.4784], ["C", 0.1667, 0.1667, 0.4784], ["C", 0.3333, 0.5, 0.4784], ["C", 0.5, 0.8333, 0.4784], ["C", 0.5, 0.3333, 0.4784], ["C", 0.6667, 0.6667, 0.4784], ["C", 0.8333, 0.0, 0.4784], ["C", 0.6667, 0.1667, 0.4784], ["C", 0.8333, 0.5, 0.4784], ["C", 0.0, 0.8333, 0.4784], ["C", 0.0, 0.3333, 0.4784], ["Si", 0.1667, 0.6667, 0.4368], ["Si", 0.3333, 0.0, 0.4368], ["Si", 0.1667, 0.1667, 0.4368], ["Si", 0.3333, 0.5, 0.4368], ["Si", 0.5, 0.8333, 0.4368], ["Si", 0.5, 0.3333, 0.4368], ["Si", 0.6667, 0.6667, 0.4368], ["Si", 0.8333, 0.0, 0.4368], ["Si", 0.6667, 0.1667, 0.4368], ["Si", 0.8333, 0.5, 0.4368], ["Si", 0.0, 0.8333, 0.4368], ["Si", 0.0, 0.3333, 0.4368], ["C", 1.0, 0.5, 0.4231], ["C", 0.1667, 0.8333, 0.4231], ["C", 0.0, 0.0, 0.4231], ["C", 0.1667, 0.3333, 0.4231], ["C", 0.3333, 0.6667, 0.4231], ["C", 0.3333, 0.1667, 0.4231], ["C", 0.5, 0.5, 0.4231], ["C", 0.6667, 0.8333, 0.4231], ["C", 0.5, 1.0, 0.4231], ["C", 0.6667, 0.3333, 0.4231], ["C", 0.8333, 0.6667, 0.4231], ["C", 0.8333, 0.1667, 0.4231], ["Si", 1.0, 0.5, 0.3814], ["Si", 0.1667, 0.8333, 0.3814], ["Si", 0.0, 0.0, 0.3814], ["Si", 0.1667, 0.3333, 0.3814], ["Si", 0.3333, 0.6667, 0.3814], ["Si", 0.3333, 0.1667, 0.3814], ["Si", 0.5, 0.5, 0.3814], ["Si", 0.6667, 0.8333, 0.3814], ["Si", 0.5, 1.0, 0.3814], ["Si", 0.6667, 0.3333, 0.3814], ["Si", 0.8333, 0.6667, 0.3814], ["Si", 0.8333, 0.1667, 0.3814], ["C", 0.1667, 0.6667, 0.3676], ["C", 0.3333, 0.0, 0.3676], ["C", 0.1667, 0.1667, 0.3676], ["C", 0.3333, 0.5, 0.3676], ["C", 0.5, 0.8333, 0.3676], ["C", 0.5, 0.3333, 0.3676], ["C", 0.6667, 0.6667, 0.3676], ["C", 0.8333, 0.0, 0.3676], ["C", 0.6667, 0.1667, 0.3676], ["C", 0.8333, 0.5, 0.3676], ["C", 0.0, 0.8333, 0.3676], ["C", 0.0, 0.3333, 0.3676], ["H", 0.1667, 0.6667, 0.344], ["H", 0.3333, 0.0, 0.344], ["H", 0.1667, 0.1667, 0.344], ["H", 0.3333, 0.5, 0.344], ["H", 0.5, 0.8333, 0.344], ["H", 0.5, 0.3333, 0.344], ["H", 0.6667, 0.6667, 0.344], ["H", 0.8333, 0.0, 0.344], ["H", 0.6667, 0.1667, 0.344], ["H", 0.8333, 0.5, 0.344], ["H", 0.0, 0.8333, 0.344], ["H", 0.0, 0.3333, 0.344], ["Si", 0.0056, 0.505, 0.997], ["Si", 0.1674, 0.8378, 0.9994], ["Si", 0.9989, 0.0015, 0.0036], ["Si", 0.1685, 0.338, 0.9999], ["Si", 0.3359, 0.6681, 0.0011], ["Si", 0.3361, 0.1697, 0.0019], ["Si", 0.5023, 0.496, 0.9985], ["Si", 0.6653, 0.8339, 0.9996], ["Si", 0.5002, 0.0002, 0.0011], ["Si", 0.6753, 0.3381, 0.0014], ["Si", 0.8363, 0.6683, 0.9992], ["Si", 0.8329, 0.1647, 0.9973], ["C", 0.1702, 0.6721, 0.0128], ["C", 0.3345, 0.0014, 0.0139], ["C", 0.1684, 0.1706, 0.0145], ["C", 0.3369, 0.5007, 0.0142], ["C", 0.5011, 0.8343, 0.0145], ["C", 0.5043, 0.3339, 0.0136], ["C", 0.6673, 0.6667, 0.0119], ["C", 0.832, 0.9995, 0.014], ["C", 0.6687, 0.1674, 0.0135], ["C", 0.8396, 0.5052, 0.0139], ["C", 0.0009, 0.8342, 0.0142], ["C", 0.9994, 0.3334, 0.012], ["Si", 0.1669, 0.6678, 0.0549], ["Si", 0.3335, 0.9996, 0.0556], ["Si", 0.1669, 0.1681, 0.0559], ["Si", 0.3341, 0.4999, 0.0554], ["Si", 0.5001, 0.8332, 0.0557], ["Si", 0.5007, 0.3336, 0.0555], ["Si", 0.6664, 0.6664, 0.0547], ["Si", 0.8326, 1.0, 0.0555], ["Si", 0.6676, 0.1669, 0.0552], ["Si", 0.8352, 0.5013, 0.0551], ["Si", 0.9999, 0.8324, 0.0556], ["Si", 0.9991, 0.3329, 0.0543], ["C", 0.1667, 0.5, 0.0691], ["C", 0.3333, 0.8333, 0.0691], ["C", 0.1667, 1.0, 0.0691], ["C", 0.3333, 0.3333, 0.0691], ["C", 0.5, 0.6667, 0.0691], ["C", 0.5, 0.1667, 0.0691], ["C", 0.6667, 0.5, 0.0691], ["C", 0.8333, 0.8333, 0.0691], ["C", 0.6667, 1.0, 0.0691], ["C", 0.8333, 0.3333, 0.0691], ["C", 0.0, 0.6667, 0.0691], ["C", 0.0, 0.1667, 0.0691], ["Si", 0.1667, 0.5, 0.1108], ["Si", 0.3333, 0.8333, 0.1108], ["Si", 0.1667, 1.0, 0.1108], ["Si", 0.3333, 0.3333, 0.1108], ["Si", 0.5, 0.6667, 0.1108], ["Si", 0.5, 0.1667, 0.1108], ["Si", 0.6667, 0.5, 0.1108], ["Si", 0.8333, 0.8333, 0.1108], ["Si", 0.6667, 1.0, 0.1108], ["Si", 0.8333, 0.3333, 0.1108], ["Si", 0.0, 0.6667, 0.1108], ["Si", 0.0, 0.1667, 0.1108], ["C", 0.1667, 0.6667, 0.1247], ["C", 0.3333, 0.0, 0.1247], ["C", 0.1667, 0.1667, 0.1247], ["C", 0.3333, 0.5, 0.1247], ["C", 0.5, 0.8333, 0.1247], ["C", 0.5, 0.3333, 0.1247], ["C", 0.6667, 0.6667, 0.1247], ["C", 0.8333, 0.0, 0.1247], ["C", 0.6667, 0.1667, 0.1247], ["C", 0.8333, 0.5, 0.1247], ["C", 0.0, 0.8333, 0.1247], ["C", 0.0, 0.3333, 0.1247], ["Si", 0.1667, 0.6667, 0.1662], ["Si", 0.3333, 0.0, 0.1662], ["Si", 0.1667, 0.1667, 0.1662], ["Si", 0.3333, 0.5, 0.1662], ["Si", 0.5, 0.8333, 0.1662], ["Si", 0.5, 0.3333, 0.1662], ["Si", 0.6667, 0.6667, 0.1662], ["Si", 0.8333, 0.0, 0.1662], ["Si", 0.6667, 0.1667, 0.1662], ["Si", 0.8333, 0.5, 0.1662], ["Si", 0.0, 0.8333, 0.1662], ["Si", 0.0, 0.3333, 0.1662], ["C", 1.0, 0.5, 0.18], ["C", 0.1667, 0.8333, 0.18], ["C", 0.0, 0.0, 0.18], ["C", 0.1667, 0.3333, 0.18], ["C", 0.3333, 0.6667, 0.18], ["C", 0.3333, 0.1667, 0.18], ["C", 0.5, 0.5, 0.18], ["C", 0.6667, 0.8333, 0.18], ["C", 0.5, 1.0, 0.18], ["C", 0.6667, 0.3333, 0.18], ["C", 0.8333, 0.6667, 0.18], ["C", 0.8333, 0.1667, 0.18], ["Si", 1.0, 0.5, 0.2216], ["Si", 0.1667, 0.8333, 0.2216], ["Si", 0.0, 0.0, 0.2216], ["Si", 0.1667, 0.3333, 0.2216], ["Si", 0.3333, 0.6667, 0.2216], ["Si", 0.3333, 0.1667, 0.2216], ["Si", 0.5, 0.5, 0.2216], ["Si", 0.6667, 0.8333, 0.2216], ["Si", 0.5, 1.0, 0.2216], ["Si", 0.6667, 0.3333, 0.2216], ["Si", 0.8333, 0.6667, 0.2216], ["Si", 0.8333, 0.1667, 0.2216], ["C", 0.1667, 0.6667, 0.2355], ["C", 0.3333, 0.0, 0.2355], ["C", 0.1667, 0.1667, 0.2355], ["C", 0.3333, 0.5, 0.2355], ["C", 0.5, 0.8333, 0.2355], ["C", 0.5, 0.3333, 0.2355], ["C", 0.6667, 0.6667, 0.2355], ["C", 0.8333, 0.0, 0.2355], ["C", 0.6667, 0.1667, 0.2355], ["C", 0.8333, 0.5, 0.2355], ["C", 0.0, 0.8333, 0.2355], ["C", 0.0, 0.3333, 0.2355], ["H", 0.1667, 0.6667, 0.2591], ["H", 0.3333, 0.0, 0.2591], ["H", 0.1667, 0.1667, 0.2591], ["H", 0.3333, 0.5, 0.2591], ["H", 0.5, 0.8333, 0.2591], ["H", 0.5, 0.3333, 0.2591], ["H", 0.6667, 0.6667, 0.2591], ["H", 0.8333, 0.0, 0.2591], ["H", 0.6667, 0.1667, 0.2591], ["H", 0.8333, 0.5, 0.2591], ["H", 0.0, 0.8333, 0.2591], ["H", 0.0, 0.3333, 0.2591], ["Si", 0.0769, 0.2138, 0.8592], ["Si", 0.4723, 0.2633, 0.7731], ["Si", 0.568, 0.9727, 0.8813], ["O", 0.3146, 0.1572, 0.9655], ["O", 0.8453, 0.8181, 0.9149], ["Si", 0.3322, 0.917, 0.6591], ["Si", 0.4744, 0.1629, 0.8953], ["O", 0.5036, 0.988, 0.9646], ["Si", 0.7149, 0.8926, 0.8248], ["N", 0.3948, 0.8242, 0.8826], ["O", 0.5073, 0.6892, 0.7596], ["O", 0.4064, 0.5048, 0.8056], ["O", 0.6457, 0.5574, 0.7749], ["N", 0.419, 0.2942, 0.8986], ["Si", 0.1181, 0.9736, 0.8353], ["O", 0.9804, 0.6626, 0.9148], ["O", 0.3365, 0.6537, 0.6336], ["N", 0.6164, 0.8168, 0.6491], ["O", 0.1851, 0.5391, 0.7979], ["O", 0.8208, 0.9514, 0.7016], ["O", 0.2716, 0.13, 0.7296], ["Si", 0.4978, 0.4516, 0.9223], ["O", 0.2097, 0.8025, 0.783], ["O", 0.5408, 0.3062, 0.8055], ["O", 0.6546, 0.9828, 0.9135], ["O", 0.8199, 0.1934, 0.6415], ["O", 0.3059, 0.1719, 0.6363], ["O", 0.0672, 0.4074, 0.6924], ["O", 0.38, 0.7778, 0.821], ["Si", 0.2089, 0.2231, 0.7464], ["O", 0.9047, 0.6646, 0.7957], ["Si", 0.9279, 0.9399, 0.7259], ["Si", 0.9219, 0.1949, 0.8202], ["O", 0.2835, 0.6349, 0.7294], ["Si", 0.2238, 0.4857, 0.7105], ["O", 0.2693, 0.9674, 0.8308], ["Si", 0.8173, 0.6459, 0.7631], ["Si", 0.4532, 0.7565, 0.7339], ["O", 0.1881, 0.8391, 0.6383], ["Si", 0.2464, 0.4822, 0.8908], ["O", 0.9006, 0.1475, 0.8568], ["Si", 0.6451, 0.9931, 0.9503], ["N", 0.3107, 0.5546, 0.8555], ["N", 0.15, 0.3161, 0.6383], ["O", 0.3919, 0.0772, 0.7751], ["Dy", 0.9043, 0.0377, 0.9255], ["N", 0.6806, 0.5042, 0.9187], ["Dy", 0.1748, 0.7903, 0.8823], ["N", 0.3269, 0.0198, 0.6856], ["N", 0.1534, 0.2941, 0.8911], ["O", 0.6558, 0.8505, 0.963], ["Dy", 0.5028, 0.0912, 0.7203], ["O", 0.3661, 0.8056, 0.6763], ["O", 0.0397, 0.908, 0.7077], ["Si", 0.1989, 0.0433, 0.6993], ["Dy", 0.6847, 0.3055, 0.8351], ["Si", 0.4239, 0.7441, 0.8535], ["N", 0.5695, 0.302, 0.7421], ["Si", 0.6773, 0.9121, 0.6823], ["O", 0.3447, 0.6543, 0.965], ["Si", 0.2534, 0.9659, 0.7933], ["O", 0.828, 0.2616, 0.8102], ["O", 0.8002, 0.625, 0.6412], ["N", 0.1098, 0.2971, 0.8255], ["N", 0.0263, 0.5235, 0.9613], ["N", 0.5741, 0.1289, 0.871], ["Si", 0.2378, 0.17, 0.8932], ["Si", 0.1665, 0.0232, 0.9534], ["Si", 0.7034, 0.3596, 0.9314], ["O", 0.1655, 0.8757, 0.9627], ["O", 0.0482, 0.4992, 0.6395], ["Si", 0.6576, 0.4803, 0.6557], ["O", 0.23, 0.3694, 0.732], ["Si", 0.3374, 0.5094, 0.952], ["N", 0.8423, 0.5612, 0.7361], ["O", 0.1343, 0.0712, 0.9214], ["N", 0.8106, 0.1312, 0.9598], ["Si", 0.1475, 0.4492, 0.6593], ["O", 0.1884, 0.3614, 0.9634], ["N", 0.8622, 0.0179, 0.8067], ["O", 0.4912, 0.9135, 0.743], ["O", 0.1003, 0.668, 0.8344], ["O", 0.645, 0.4815, 0.6908], ["N", 0.6662, 0.3266, 0.6435], ["O", 0.8436, 0.6804, 0.9634], ["O", 0.6542, 0.0566, 0.6832], ["Si", 0.7044, 0.4242, 0.7195], ["N", 0.3172, 0.5322, 0.6782], ["Si", 0.1625, 0.1718, 0.6495], ["O", 0.5687, 0.1993, 0.9252], ["Si", 0.8327, 0.6727, 0.9276], ["O", 0.3026, 0.0306, 0.8941], ["N", 0.0245, 0.0959, 0.7498], ["Si", 0.2171, 0.6971, 0.8071], ["O", 0.8497, 0.3807, 0.9155], ["O", 0.6465, 0.7395, 0.8106], ["N", 0.8612, 0.8287, 0.757], ["O", 0.136, 0.5458, 0.9024], ["O", 0.5203, 0.4832, 0.6393], ["Si", 0.9367, 0.6569, 0.8296], ["Si", 0.5441, 0.6161, 0.7861], ["O", 0.6961, 0.3588, 0.9663], ["Si", 0.9601, 0.9786, 0.779], ["N", 0.3828, 0.525, 0.9153], ["Si", 0.4303, 0.7021, 0.6646], ["N", 0.1021, 0.9879, 0.7986], ["O", 0.7281, 0.2976, 0.6984], ["O", 0.9907, 0.8143, 0.848], ["O", 0.546, 0.7722, 0.702], ["N", 0.617, 0.8828, 0.8541], ["O", 0.0206, 0.0205, 0.6385], ["N", 0.1376, 0.0941, 0.8612], ["N", 0.4775, 0.4794, 0.9605], ["O", 0.0145, 0.0098, 0.9667], ["Si", 0.2542, 0.4678, 0.8202], ["O", 0.8212, 0.5263, 0.8483], ["Si", 0.7199, 0.2244, 0.6654], ["Si", 0.0033, 0.5206, 0.9266], ["O", 0.3225, 0.2772, 0.7737], ["O", 0.1644, 0.1626, 0.6843], ["O", 0.4744, 0.0062, 0.6372]]}, "definitions": "The barrier for holes is the channel's valence edge less the insulator's, and that for electrons is the insulator's conduction edge less the channel's. By our own rule, the glass's valence edge passes over one filled level for every 20 anions, which in oxides usually puts it 0.2 to 0.7 eV under the highest, and with nitrogen can put it further. Its conduction edge passes over up to as many empty levels that are spread over fewer than ten atoms.", "run_times": ["r²SCAN and HSE06 on the channel's crystal in our DFT code (8 atoms): 8 s on 16 vCPUs (Intel Xeon).", "melt, quench and vibrations of the glass with PET-MAD, 6 runs (116 atoms): 1,328 to 1,406 s each on 4 vCPUs (Intel Xeon).", "r²SCAN relaxation of the glass in our DFT code, 6 runs (116 atoms): 171 to 316 s each on 16 vCPUs (Intel Xeon).", "levels of the glass in our DFT code, once with HSE06 and twice with dielectric-dependent PBE0, 6 runs (116 atoms): 232 to 389 s each on 16 vCPUs (Intel Xeon).", "melt and quench of the insulator on the channel with PET-MAD, 10 runs (289 atoms): 1,387 to 4,582 s each on 16 vCPUs (AMD EPYC).", "r²SCAN relaxation of the stack in our DFT code, 10 runs (385 atoms): 155 to 353 s each on 16 vCPUs (Intel Xeon)."]}